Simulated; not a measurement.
{"formula": "BiSbO4", "space_group": "C2/c", "property": "relaxed structure and ground state", "method": {"name": "r²SCAN+D3", "program": "dft", "in_general": "The crystal is relaxed with density functional theory in a plane-wave PAW code, using r²SCAN+D3, with spin. That is r²SCAN, a meta-GGA functional, with the D3(BJ) correction for dispersion forces. DFT starts from a learned potential's guess (PET-MAD or PET-OMat) where that lies near the starting structure, and from the starting structure too where the guess goes far. A few collinear magnetic orders are tried wherever a moment survives, and the relaxation keeps the starting symmetry unless such an order lowers it. All this is at 0 K, for perfectly ordered crystals, without zero-point energy, spin–orbit coupling or a Hubbard U. D3 adds an attraction between pairs of atoms, whose strength goes by their elements and their numbers of neighbours. It is used with Becke–Johnson damping and without its three-body term. D4 has one, but its pair terms differ too, since they depend on charges and have other fitted numbers. In the binding between layers, chains or molecules, that difference outweighed the triples in about half of 38 crystals that we compared. For some elements the pairs' strength can change abruptly with the number of neighbours, which put steps of up to 75 meV per atom in the energies of their measured crystals as we scaled the cells. Such steps turned up with Cr, Mn, Fe, Co, Ni, Ge, Mo, Tc, Ru, Pd, In, Sn, W, Re, Tl and Pb, though seldom with some of them.", "caveats": ["Spin–orbit coupling, which is left out, may narrow this gap. In our tests on 266 insulators with bismuth, pooled over methods from PBE and r²SCAN to hybrids and G₀W₀, it took 0.45 eV off the gap in the median, and up to 1.7."]}, "structure": {"cell": {"a": 12.012, "b": 4.904, "c": 5.464, "beta": 105.6}, "sites": [["Bi", "4e", 0, 0.2411, 0.25], ["Sb", "4c", 0.25, 0.25, 0], ["O", "8f", 0.096, 0.093, 0.962], ["O", "8f", 0.1875, 0.4524, 0.6748]], "relaxed_in": "r²SCAN+D3", "starting_structure": "a measured one from the Crystallography Open Database", "before_relaxation": {"space_group": "C2/c", "cell": {"a": 12.029, "b": 4.878, "c": 5.452, "beta": 105.29}, "sites": [["Bi", "4e", 0, 0.2375, 0.25], ["Sb", "4c", 0.25, 0.25, 0], ["O", "8f", 0.095, 0.091, 0.966], ["O", "8f", 0.188, 0.458, 0.678]]}}, "values": {"volume_Å3_per_atom": 12.92, "density_g_per_cm3": 8.46, "formation_energy_eV_per_atom": -1.567, "band_gap_eV": 3.49, "least_direct_gap_eV": 3.55, "magnetic_order": "none"}, "measured": ["Measured at 293 K: a = 12.029 Å, b = 4.878 Å, c = 5.452 Å and β = 105.29° (Acta Chemica Scandinavica, 1995; COD 1558107). The relaxed volume is 0.5% larger. In the measured cell, the relaxed fractional coordinates put every atom within 0.04 Å of its measured place."], "notes_on_the_results": {"notes": ["Relaxed BiSbO₄: space group C2/c, 12 atoms in the primitive cell, 12.92 Å³ per atom, 8.46 g/cm³", "Neighbours: Bi has 8 O (4 at 2.15 to 2.30 and 4 at 2.83 to 2.95 Å). Sb has 6 O (2 at 1.96 and 4 at 2.00 Å) [SbO₆ octahedron, angles 83 to 97°]. O1 has 1 Sb at 1.96 Å and 2 Bi at 2.15 and 2.30 Å. O2 has 2 Sb at 2.00 Å (134° apart) and 2 Bi at 2.83 and 2.95 Å. The shortest Bi–Bi distance is 3.61 Å, Bi–Sb 3.62 Å and Sb–Sb 3.67 Å.", "Formation energy: −1.567 eV per atom, from rhombohedral Bi (space group R-3m), rhombohedral Sb (space group R-3m) and O₂ molecules.", "Magnetism: no moments survive from a start with parallel spins.", "Band gap (r²SCAN+D3): 3.49 eV, indirect, from Γ to the zone-boundary point k = (1, 0, 0). The least direct gap is 3.55 eV, at a point near k = (0.75, 0, 0.02). Spin–orbit coupling, which is left out, may narrow this gap. In our tests on 266 insulators with bismuth, pooled over methods from PBE and r²SCAN to hybrids and G₀W₀, it took 0.45 eV off the gap in the median, and up to 1.7. Here k is in the reciprocal axes of the conventional cell."]}, "run_times": {"this_calculation": ["r²SCAN+D3 single point, 2 runs (12 atoms): 19 s (60 k-points, spin-polarised) and 22 s (240 k-points) on 4 vCPUs (Intel Xeon).", "r²SCAN+D3 relaxation (12 atoms, 60 k-points, 7 steps): 23 s on 4 vCPUs (Intel Xeon).", "r²SCAN+D3 single point with band energies (12 atoms, 60 k-points, bands at 134 k-points): 11 s on 16 vCPUs (Intel Xeon).", "r²SCAN+D3 single point with band energies (12 atoms, 60 k-points, bands at 22 k-points): 8 s on 4 vCPUs (Intel Xeon).", "s-dftd3, D3 dispersion energies at several volumes (12 atoms): 2 s on 4 vCPUs (AMD EPYC).", "Together these used 7.9 vCPU-minutes."]}}